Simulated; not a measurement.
{"formula": "MnRhPtIn", "space_group": "I-4m2", "property": "electric field gradients and quadrupole couplings", "method": {"name": "r²SCAN", "program": "dft", "known_error": "These runs use the DFT code's usual PAW data, as the ground state did."}, "notes": ["The gradients are for atoms at rest. Vzz is the tensor's principal value of largest size. A coupling is the size of eQVzz/h, for the isotope's tabulated quadrupole moment Q (Stone, IAEA, INDC(NDS)-0833, 2021).", "Spin–orbit coupling is left out, which can move the gradients at and beside Pt and In. In our tests it moved some heavy elements' by next to nothing, and Bi's in Bi₂Se₃ by over half.", "We haven't compared a gradient at Pt with measurement, so the known error doesn't cover it.", "The gradients are those of the magnetic state, whose order, uneven filling of the orbitals or slight distortion can give a site a gradient or an asymmetry that the structure's symmetry forbids. Where it makes a site's atoms differ, the largest is given. An NQR line leaves out the hyperfine field of that order, which would split it.", "The remaining notes are on the crystal's structure and ground state.", "r²SCAN can give a metal moments that are too large, or that the real one lacks, and can choose the wrong order."], "caution": "Some of these results are doubtful; see the notes after them.", "values": {"sites": {"Mn": {"Vzz_1e21_V_per_m2": -1.54, "asymmetry": 0.0, "isotope": "55Mn", "quadrupole_coupling_size_MHz": 12.3, "highest_NQR_line_MHz": 3.68}, "Rh": {"Vzz_1e21_V_per_m2": 4.32, "asymmetry": 0.0}, "Pt": {"Vzz_1e21_V_per_m2": 14.7, "asymmetry": 0.0, "Vzz_axis": "along c"}, "In": {"Vzz_1e21_V_per_m2": -1.9, "asymmetry": 0.0, "isotope": "115In", "quadrupole_coupling_size_MHz": 35.4, "highest_NQR_line_MHz": 5.91}}}, "structure": {"cell": {"a": 4.217, "c": 7.055}, "sites": [["Mn", "2a", 0, 0, 0], ["Rh", "2c", 0, 0.5, 0.25], ["Pt", "2d", 0, 0.5, 0.75], ["In", "2b", 0, 0, 0.5]], "relaxed_in": "r²SCAN", "starting_structure": "a calculated one from the Alexandria database"}, "ground_state": {"method": "r²SCAN", "program": "dft", "energy_above_hull_meV_per_atom": 35, "magnetic_order": "antiferromagnetic"}, "notes_on_the_results": {"notes": ["By Löwdin's projections in the DFT code, Pt's d orbitals hold 9.12 electrons, and dxy + dx²−y² − (dxz + dyz)/2 − dz² is −0.02, with z along the axis of Vzz. These counts move charge from anions to cations, so they compare only between sites with like neighbours, and to about 0.03 electron. A positive imbalance makes Vzz more positive, but uneven p orbitals, which aren't counted, often outweigh it.", "The gradient at Pt is what is left of large parts that cancel.", "At Mn, Rh and In, a coarser mesh of k-points may change the gradient by up to a quarter, or by 0.04 × 10²¹ V/m² where it is small.", "The remaining notes are on the crystal's structure and ground state.", "The crystal's relaxation began in space group F-43m with 4 atoms in the primitive cell, and didn't keep that symmetry.", "Against the structure on which the magnetic orders were first compared, the lowest one's relaxation strains the crystal by up to 11.0%."]}, "run_times": {"this_property": ["r²SCAN single point with electric field gradients (8 atoms, 3,150 k-points, spin-polarised): 64 s on 16 vCPUs (Intel Xeon).", "r²SCAN single point with electric field gradients on a coarser k-mesh as a check (8 atoms, 1,452 k-points, spin-polarised): 1.7 min on 4 vCPUs (Intel Xeon).", "r²SCAN single point (8 atoms, 720 k-points, spin-polarised): 69 s on 4 vCPUs (AMD EPYC).", "Together these used 28 vCPU-minutes."]}}